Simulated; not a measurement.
{"formula": "MnO2", "space_group": "I4/m", "property": "electric field gradients and quadrupole couplings", "method": {"name": "r²SCAN+U (U = 1.7 eV on Mn)", "program": "dft", "known_error": "In our tests on 74 crystals, none a known magnet or with a U, 83 quadrupole couplings lay typically 10% from the measured ones, but small ones can be far off, and in four salts with nearly degenerate d orbitals Fe's Mössbauer splittings were mostly 1.6 to 3 times too large."}, "notes": ["The gradients are for atoms at rest. Vzz is the tensor's principal value of largest size. A coupling is the size of eQVzz/h, for the isotope's tabulated quadrupole moment Q (Stone, IAEA, INDC(NDS)-0833, 2021). A site's number counts its element's sites in the structure's order.", "The gradients are those of the magnetic state, whose order, uneven filling of the orbitals or slight distortion can give a site a gradient or an asymmetry that the structure's symmetry forbids. Where it makes a site's atoms differ, the largest is given. An NQR line leaves out the hyperfine field of that order, which would split it.", "The remaining notes are on the crystal's structure and ground state.", "In our tests on oxides, the gap in r²SCAN with a U missed measured ones by 0.5 eV on average, and was about as often too wide as too narrow.", "r²SCAN+U can choose the wrong magnetic order, or give one to a crystal that really has none."], "caution": "The crystal's structure or ground state is in some doubt; see the notes after the results.", "structure": {"cell": {"a": 9.717, "c": 2.863}, "sites": [["Mn", "8h", 0.1513, 0.3323, 0], ["O", "8h", 0.0426, 0.6624, 0], ["O", "8h", 0.2966, 0.6555, 0]], "relaxed_in": "r²SCAN+U (U = 1.7 eV on Mn)", "starting_structure": "a calculated one from the Materials Project"}, "values": {"sites": {"Mn": {"Vzz_1e21_V_per_m2": 1.07, "asymmetry": 0.22, "Vzz_axis": "at right angles to c", "isotope": "55Mn", "quadrupole_coupling_size_MHz": 8.53, "highest_NQR_line_MHz": 2.53}, "O1": {"Vzz_1e21_V_per_m2": -9.83, "asymmetry": 0.31, "isotope": "17O", "quadrupole_coupling_size_MHz": 6.09, "highest_NQR_line_MHz": 1.79}, "O2": {"Vzz_1e21_V_per_m2": -3.97, "asymmetry": 0.1, "isotope": "17O", "quadrupole_coupling_size_MHz": 2.45, "highest_NQR_line_MHz": 0.735}}}, "ground_state": {"method": "r²SCAN+U", "program": "dft", "energy_above_hull_meV_per_atom": 8, "magnetic_order": "antiferromagnetic"}, "notes_on_the_results": {"notes": ["By Löwdin's projections, Mn's d orbitals hold 4.96 electrons, and dxy + dx²−y² − (dxz + dyz)/2 − dz² is −0.02, with z along the axis of Vzz. These counts move charge from anions to cations, so they compare only between sites with like neighbours, and to about 0.03 electron. A positive imbalance makes Vzz more positive, but uneven p orbitals, which aren't counted, often outweigh it.", "The remaining notes are on the crystal's structure and ground state.", "The crystal lies 8 meV per atom above another structure of this formula, a measured one (COD 1514234) in space group P4_2/mnm."]}, "run_times": {"this_property": ["r²SCAN+U single point with electric field gradients (12 atoms, 324 k-points, spin-polarised): 20 s on 16 vCPUs (AMD EPYC).", "r²SCAN+U single point (12 atoms, 324 k-points, spin-polarised): 27 s on 16 vCPUs (AMD EPYC).", "Together these used 13 vCPU-minutes."]}}